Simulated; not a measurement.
{"material": "amorphous SiO₂/largely crystalline HfO₂ with an oxide layer of 75% Ce and 25% Eu", "family": "dipole layers between amorphous silica and largely crystalline hafnia", "design": {"dopant": "Eu", "codopant": "Ce", "share": 75}, "added_cations_1e14_per_cm2": {"Ce": 5.44, "Eu": 1.81}, "method": "Learned potentials made this structure. NEP89 quenched the two films, and PET-MAD relaxed them, and then, with every mass set to 25 u, melted the middle of the stack at 5000 K, held it at 3200 K for 4.5 ps, cooled it to 1400 K in 9 ps and then to 100 K, and relaxed it. r²SCAN in VASP at 420 eV (PAW, Γ point, dipole correction) then relaxed it for up to 12 steps, towards 0.12 eV/Å. Atoms tagged 0 stayed where the potentials put them, and those tagged 2 moved as one body. A threshold shift is the vacuum step of a blank, which is the same stack with a layer of HfO₂, less this stack's. The learned potential is poor for open 4f shells, so it melted Y in place of Eu, and only the DFT relaxation tells the two apart. There Eu is trivalent, with its 4f electrons held in the core, so their levels are left out of the gap. Our DFT code has no PAW file of Eu, Gd or Yb with 4f in the core, so VASP calculated these cells. The undoped ones are our DFT code's.", "check_against_measurements": "This method missed its check: for six elements, differences between mean shifts were 0.32 V off, where 0.25 was allowed and predicting no change gives 0.44. That supports a large change's direction, and not its size. The other quantities are unchecked. No measured shift was compared for Ce. No measured shift was compared for Eu.", "limits": "There is no silicon channel, gate metal or fixed charge, and the layer was put at the interface by hand. The potentials have no explicit long-range electrostatics. PET-MAD's energies favour large dipoles more than r²SCAN's do, so it probably exaggerates differences between layers. The slab's free faces can set its gap. The melt's height is fixed by an assumed volume for each oxide, which the added thickness mostly repeats.", "note": "This is one small glass. Its step scatters from glass to glass by 0.6 to 1.2 V, depending on the layer, so only the mean of many is a prediction. A state's shares are of its weight inside VASP's PAW spheres, and another division would give other shares.", "zero_of_the_shifts": "The blank only adds HfO₂ to HfO₂, which should shift nothing, yet its vacuum step lies 0.26 ± 0.05 V from that of the stack with no layer, for an unknown cause. So the zero of these shifts is unsure by about that much, and those from the blank were mostly more negative than the measured ones.", "threshold_shift_of_all_cells_V": {"mean": -0.483, "standard_error": 0.062, "cells": 123, "mean_from_the_stack_with_no_layer": -0.203}, "r2SCAN": {"vacuum_step_hafnia_less_silica_eV": -1.621, "slab_gap_eV": 1.86, "highest_filled_state_shares": {"Si": 0.01, "O": 0.89, "Hf": 0.0, "Ce": 0.1, "Eu": 0.0}, "lowest_empty_state_shares": {"Si": 0.0, "O": 0.01, "Hf": 0.0, "Ce": 0.99, "Eu": 0.0}, "threshold_shift_V": 0.202, "largest_force_left_eV_per_angstrom": 0.104, "dopants": {"Ce": {"effective_coordination_number": 4.56, "oxygen_bond_angstrom": 2.206, "share_of_its_oxygens_on_Si": 0.54, "share_of_its_oxygens_on_Hf": 0.42}, "Eu": {"effective_coordination_number": 6.59, "oxygen_bond_angstrom": 2.381, "share_of_its_oxygens_on_Si": 0.17, "share_of_its_oxygens_on_Hf": 0.75}}, "Si_O_Si_bridges": 41, "oxygens_on_one_Si": 15, "O_O_bonds": 0}, "structure_from_the_learned_potentials": {"cell_angstrom": [10.5, 10.5, 29.0], "elements": "Si O O Si Si Si Si O O Si Si O Si O O O O O O Si O O Si O O O O Si O Si O Si O O O O O O Si O O O Si O Si O Si Si O Si O Si Si O O Si O O O O O O O Si O Si O O O O O O O O O Hf Hf Hf O O O Hf O Hf O Hf O Hf Hf Hf O O O Hf O O Hf Hf O O Hf Hf O O O Hf O O Hf O O Hf O O O O O Hf Hf O O Hf O O Hf O O Hf Hf O O O O O O O O O O O Hf O O O O Ce O O Eu Ce O Ce O Ce Ce O O O Ce O O O O O O Eu O", "tags": "00011000001101010111011001100101111101110100111110001101111001001010101012121222221222212211211211212121112211121121212211221222211121121121112211111111111111111111111", "positions_angstrom": [[0.76, 0.581, 5.752], [4.452, 4.374, 7.918], [8.65, 3.185, 6.642], [10.141, 4.528, 14.69], [9.627, 4.987, 10.36], [4.683, 7.5, 6.452], [5.706, 1.906, 5.845], [0.191, 9.733, 6.459], [2.17, 0.05, 5.1], [8.631, 1.666, 6.052], [5.855, 10.256, 13.337], [4.068, 8.401, 10.398], [9.533, 9.768, 7.602], [4.661, 6.318, 14.485], [4.379, 6.017, 5.839], [0.619, 4.777, 10.944], [1.183, 1.844, 6.678], [1.196, 1.653, 10.133], [6.455, 3.87, 9.496], [7.865, 0.65, 11.572], [5.341, 3.475, 5.58], [5.566, 10.051, 9.187], [7.032, 3.574, 11.0], [3.704, 10.429, 7.355], [3.813, 7.754, 7.808], [5.068, 10.151, 11.871], [9.235, 6.54, 10.646], [9.352, 4.511, 7.245], [2.787, 3.875, 5.942], [4.036, 5.19, 15.519], [4.206, 8.718, 5.462], [2.33, 2.677, 14.874], [10.232, 10.067, 9.057], [2.329, 1.732, 13.545], [2.844, 5.923, 12.222], [7.361, 9.803, 10.857], [7.197, 1.58, 5.302], [6.286, 7.726, 11.208], [5.632, 5.097, 8.896], [6.004, 8.726, 13.798], [8.646, 0.603, 7.295], [2.918, 3.748, 10.725], [1.56, 3.396, 6.889], [2.054, 3.38, 8.434], [3.632, 7.222, 9.377], [8.795, 3.64, 14.733], [2.17, 5.23, 10.913], [2.506, 2.537, 9.709], [2.254, 6.403, 9.694], [7.62, 7.162, 7.6], [9.89, 1.242, 5.059], [4.726, 0.668, 8.385], [5.719, 9.2, 10.626], [7.181, 6.329, 13.54], [8.622, 8.436, 7.598], [0.262, 0.332, 10.41], [6.773, 6.301, 8.726], [3.781, 1.541, 9.433], [2.626, 5.829, 16.039], [9.582, 4.357, 8.841], [0.354, 4.46, 6.61], [1.245, 9.893, 11.282], [4.675, 0.869, 5.125], [4.265, 4.461, 6.294], [9.468, 0.762, 11.34], [3.661, 10.243, 5.73], [4.645, 5.961, 9.862], [8.454, 5.859, 7.016], [2.396, 8.535, 20.169], [5.608, 1.663, 7.462], [7.086, 1.97, 11.081], [6.298, 7.531, 6.714], [7.549, 5.166, 19.543], [6.574, 1.49, 23.938], [10.018, 6.947, 18.317], [5.136, 1.489, 22.413], [6.164, 1.46, 18.562], [10.391, 4.984, 22.408], [6.248, 10.238, 22.126], [9.018, 4.983, 23.877], [3.722, 6.744, 21.933], [10.386, 1.488, 22.41], [4.794, 3.062, 18.38], [5.133, 8.49, 22.418], [3.72, 10.242, 21.93], [7.721, 10.237, 23.511], [8.98, 3.229, 21.925], [3.487, 3.029, 19.875], [7.724, 6.736, 23.511], [7.724, 3.234, 23.509], [10.096, 1.495, 20.175], [7.574, 7.712, 17.076], [3.762, 8.494, 23.89], [9.139, 9.029, 16.479], [7.609, 1.51, 19.999], [8.974, 6.739, 21.926], [3.482, 10.208, 19.806], [6.156, 8.62, 18.299], [1.322, 8.489, 23.938], [9.148, 0.426, 15.838], [2.471, 6.739, 23.515], [8.846, 3.199, 19.644], [6.257, 3.237, 22.117], [4.876, 1.436, 20.307], [7.331, 3.157, 18.034], [5.896, 4.768, 18.39], [1.007, 3.236, 22.118], [6.579, 4.985, 23.938], [8.796, 10.256, 19.795], [2.176, 6.619, 18.63], [2.32, 9.941, 18.015], [2.473, 3.236, 23.512], [2.36, 1.698, 16.2], [10.191, 8.522, 20.322], [1.0, 6.738, 22.125], [2.066, 3.596, 18.61], [0.998, 10.24, 22.124], [8.815, 6.726, 19.86], [2.469, 10.24, 23.514], [9.014, 8.488, 23.881], [7.656, 8.388, 19.798], [1.006, 8.424, 18.634], [3.764, 1.489, 23.887], [3.729, 3.235, 21.929], [3.733, 6.91, 19.85], [6.249, 6.739, 22.127], [1.327, 4.986, 23.938], [10.385, 8.489, 22.41], [5.14, 4.986, 22.414], [0.243, 8.23, 13.268], [8.413, 8.269, 14.771], [5.262, 8.593, 16.408], [8.97, 10.239, 21.924], [10.079, 4.921, 20.204], [2.343, 1.363, 19.874], [6.574, 8.488, 23.941], [7.499, 10.29, 18.116], [0.525, 8.344, 16.391], [1.321, 1.492, 23.939], [4.868, 10.328, 18.3], [6.514, 7.448, 15.229], [7.324, 0.516, 13.172], [3.768, 4.987, 23.883], [9.014, 1.483, 23.884], [4.739, 0.508, 14.196], [2.73, 10.332, 12.739], [5.986, 4.306, 11.984], [10.247, 5.67, 13.541], [3.926, 10.375, 16.148], [8.815, 7.334, 12.626], [4.934, 8.584, 20.234], [0.776, 5.067, 17.82], [8.546, 4.107, 11.209], [7.902, 2.048, 15.822], [5.169, 6.248, 12.293], [4.545, 4.942, 20.178], [3.612, 3.722, 14.913], [9.953, 3.086, 17.946], [1.373, 7.238, 14.594], [10.122, 10.009, 18.249], [5.383, 5.073, 16.472], [2.71, 9.156, 14.47], [5.264, 6.75, 18.532], [6.049, 1.373, 16.456], [0.938, 3.534, 14.842], [1.008, 1.444, 18.108], [10.279, 5.513, 15.998]]}, "structure_after_r2SCAN": {"cell_angstrom": [10.5, 10.5, 29.0], "elements": "Si O O Si Si Si Si O O Si Si O Si O O O O O O Si O O Si O O O O Si O Si O Si O O O O O O Si O O O Si O Si O Si Si O Si O Si Si O O Si O O O O O O O Si O Si O O O O O O O O O Hf Hf Hf O O O Hf O Hf O Hf O Hf Hf Hf O O O Hf O O Hf Hf O O Hf Hf O O O Hf O O Hf O O Hf O O O O O Hf Hf O O Hf O O Hf O O Hf Hf O O O O O O O O O O O Hf O O O O Ce O O Eu Ce O Ce O Ce Ce O O O Ce O O O O O O Eu O", "tags": "00011000001101010111011001100101111101110100111110001101111001001010101012121222221222212211211211212121112211121121212211221222211121121121112211111111111111111111111", "positions_angstrom": [[0.76, 0.581, 5.752], [4.452, 4.374, 7.918], [8.65, 3.185, 6.642], [10.062, 4.348, 14.505], [9.601, 4.954, 10.349], [4.683, 7.5, 6.452], [5.706, 1.906, 5.845], [0.191, 9.733, 6.459], [2.17, 0.05, 5.1], [8.631, 1.666, 6.052], [5.79, 10.232, 13.3], [4.029, 8.407, 10.387], [9.533, 9.768, 7.602], [4.697, 6.069, 14.45], [4.379, 6.017, 5.839], [0.589, 4.767, 10.935], [1.183, 1.844, 6.678], [1.198, 1.638, 10.136], [6.456, 3.865, 9.478], [7.86, 0.609, 11.555], [5.341, 3.475, 5.58], [5.579, 10.038, 9.172], [7.022, 3.511, 10.966], [3.704, 10.429, 7.355], [3.813, 7.754, 7.808], [5.074, 10.126, 11.812], [9.171, 6.506, 10.559], [9.352, 4.511, 7.245], [2.787, 3.875, 5.942], [3.982, 4.902, 15.387], [4.206, 8.718, 5.462], [2.242, 2.45, 14.667], [10.205, 10.077, 9.055], [2.187, 1.497, 13.343], [2.767, 5.929, 12.236], [7.382, 9.738, 10.87], [7.197, 1.58, 5.302], [6.251, 7.684, 11.169], [5.626, 5.092, 8.888], [5.913, 8.711, 13.803], [8.646, 0.603, 7.295], [2.901, 3.755, 10.729], [1.56, 3.396, 6.889], [2.054, 3.38, 8.434], [3.609, 7.218, 9.367], [8.733, 3.422, 14.49], [2.132, 5.224, 10.907], [2.505, 2.533, 9.711], [2.236, 6.397, 9.694], [7.62, 7.162, 7.6], [9.89, 1.242, 5.059], [4.726, 0.668, 8.385], [5.721, 9.165, 10.592], [7.132, 6.273, 13.429], [8.622, 8.436, 7.598], [0.248, 0.333, 10.395], [6.752, 6.298, 8.716], [3.786, 1.54, 9.438], [2.567, 5.556, 15.891], [9.582, 4.357, 8.841], [0.354, 4.46, 6.61], [1.202, 9.816, 11.201], [4.675, 0.869, 5.125], [4.265, 4.461, 6.294], [9.465, 0.74, 11.356], [3.661, 10.243, 5.73], [4.626, 5.952, 9.858], [8.454, 5.859, 7.016], [2.377, 8.182, 20.025], [5.608, 1.663, 7.462], [7.082, 1.904, 11.015], [6.298, 7.531, 6.714], [7.549, 4.808, 19.369], [6.522, 1.126, 23.787], [10.044, 6.569, 18.212], [5.084, 1.125, 22.262], [6.166, 1.101, 18.429], [10.34, 4.62, 22.257], [6.196, 9.874, 21.975], [8.967, 4.619, 23.726], [3.67, 6.38, 21.782], [10.334, 1.124, 22.259], [4.787, 2.667, 18.257], [5.082, 8.126, 22.267], [3.668, 9.878, 21.779], [7.669, 9.873, 23.36], [8.928, 2.864, 21.774], [3.465, 2.664, 19.731], [7.672, 6.372, 23.36], [7.673, 2.869, 23.358], [10.057, 1.15, 20.033], [7.567, 7.439, 16.909], [3.711, 8.13, 23.739], [9.087, 8.852, 16.399], [7.594, 1.171, 19.847], [8.922, 6.374, 21.775], [3.458, 9.858, 19.67], [6.132, 8.26, 18.201], [1.27, 8.125, 23.787], [9.157, 0.284, 15.862], [2.419, 6.374, 23.364], [8.825, 2.884, 19.505], [6.205, 2.873, 21.966], [4.857, 1.073, 20.179], [7.3, 2.804, 17.875], [5.849, 4.398, 18.271], [0.956, 2.872, 21.966], [6.528, 4.62, 23.787], [8.764, 9.905, 19.676], [2.178, 6.296, 18.468], [2.302, 9.585, 17.876], [2.421, 2.872, 23.361], [2.263, 1.477, 15.993], [10.165, 8.155, 20.191], [0.948, 6.374, 21.974], [2.063, 3.288, 18.493], [0.946, 9.875, 21.973], [8.81, 6.359, 19.726], [2.417, 9.876, 23.363], [8.963, 8.124, 23.73], [7.642, 8.006, 19.659], [0.984, 8.071, 18.515], [3.712, 1.125, 23.736], [3.678, 2.871, 21.778], [3.709, 6.553, 19.703], [6.197, 6.375, 21.976], [1.276, 4.622, 23.787], [10.333, 8.125, 22.259], [5.088, 4.622, 22.263], [0.217, 8.108, 13.157], [8.344, 8.24, 14.642], [5.197, 8.239, 16.358], [8.919, 9.875, 21.773], [10.038, 4.569, 20.105], [2.336, 1.009, 19.705], [6.523, 8.124, 23.79], [7.489, 9.908, 18.012], [0.439, 8.074, 16.265], [1.27, 1.128, 23.788], [4.876, 9.979, 18.206], [6.507, 7.329, 15.108], [7.269, 0.496, 13.158], [3.716, 4.623, 23.732], [8.962, 1.119, 23.732], [4.614, 0.471, 14.091], [2.731, 10.107, 12.608], [5.969, 4.196, 11.972], [10.146, 5.554, 13.412], [3.881, 10.07, 16.043], [8.772, 7.349, 12.51], [4.899, 8.219, 20.095], [0.784, 4.753, 17.612], [8.531, 4.056, 11.192], [7.826, 1.86, 15.632], [5.15, 6.142, 12.252], [4.527, 4.576, 20.032], [3.531, 3.488, 14.674], [9.932, 2.854, 17.837], [1.328, 7.01, 14.462], [10.094, 9.643, 18.163], [5.239, 4.62, 16.4], [2.724, 8.863, 14.334], [5.266, 6.382, 18.417], [6.087, 0.961, 16.318], [0.878, 3.368, 14.635], [0.939, 1.118, 17.933], [10.166, 5.26, 15.86]]}, "run_times": ["melt and quench of 2 cells with the learned potential PET-MAD, 64 runs (167 atoms): 2,068 to 5,262 s each on 4 vCPUs (AMD EPYC, Intel Xeon).", "r²SCAN relaxation in VASP, 128 runs (167 atoms): 1,281 to 13,931 s each on 16 vCPUs (AMD EPYC, Intel Xeon).", "HSE06 single point in VASP, 4 runs (167 atoms): 1,666 to 3,541 s each on 16 vCPUs (AMD EPYC, Intel Xeon)."]}